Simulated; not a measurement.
{"formula": "CsIn2TiBr6", "space_group": "Cm", "property": "effective masses", "method": {"name": "r²SCAN+U+rVV10 without spin–orbit coupling or phonons, as the bare bands' conductivity masses, averaged over each edge's carriers at 300 K", "program": "The DFT code and BoltzTraP2 26.3.1"}, "notes": ["A carrier's mass is the harmonic mean over directions.", "The distance to the next band is the least at one k-point, among the states within 0.1 eV of the edge.", "The masses are averaged over magnetic domains.", "Spin–orbit coupling on its heavy atoms can change the masses markedly.", "The moments are held in their order, which a real crystal may have lost at 300 K. Another order, even of nearly the same energy, can halve or double a heavy mass.", "Values are capped at 50 mₑ. A heavier mass is only rough, and the interpolation's noise can make it far too light.", "These masses can depend strongly on the U, and with the same U two codes differed by a quarter in one of our tests. Real carriers in such a crystal may hop as small polarons, which are left out.", "The remaining notes are on the crystal's structure and ground state.", "In our tests on five chlorides and bromides, the gap in r²SCAN with a U was up to 1.5 eV too narrow.", "r²SCAN+U+rVV10 can choose the wrong magnetic order, or give one to a crystal that really has none.", "A U can give moments to a compound with one d electron that really has none, as it does the metal SrVO₃, and VO₂, whose ions really pair.", "With a U, an order of the d orbitals can distort a crystal far more than it really does."], "caution": "Some of these results are doubtful; see the notes after them.", "values": {"electron_mass_mₑ": 26, "electron_masses_by_direction_mₑ": {"along b": 12, "at 2° from c": 48, "at 2° from the normal to the bc plane": "over 50"}, "electron_density_of_states_mass_mₑ": 13, "effective_density_of_conduction_states_at_300_K_per_cm3": 1.1e+21, "distance_to_the_next_conduction_band_of_its_spin_eV": 0.04, "hole_mass_mₑ": 0.38, "hole_masses_by_direction_mₑ": {"along b": 0.18, "at 4° from the normal to the bc plane": 0.52, "at 4° from c": 1.8}, "hole_density_of_states_mass_mₑ": 0.58, "effective_density_of_valence_states_at_300_K_per_cm3": 1.1e+19, "distance_to_the_next_valence_band_of_its_spin_eV": 0.91}, "structure": {"cell": {"a": 12.031, "b": 9.277, "c": 7.615, "beta": 128.98}, "sites": [["Cs", "2a", 0, 0, 0], ["In", "4b", 0.0286, 0.3284, 0.5089], ["Ti", "2a", 0.3027, 0, 0.8069], ["Br", "2a", 0.014, 0, 0.5064], ["Br", "2a", 0.5634, 0, 0.0951], ["Br", "4b", 0.2706, 0.2078, 0.0108], ["Br", "4b", 0.2931, 0.2016, 0.5548]], "relaxed_in": "r²SCAN+U+rVV10 (U = 1.4 eV on Ti)", "starting_structure": "a calculated one from the Alexandria database"}, "ground_state": {"method": "r²SCAN+U+rVV10", "program": "dft", "energy_above_hull_meV_per_atom": 21, "magnetic_order": "antiferromagnetic"}, "notes_on_the_results": {"notes": ["Electrons: 12.2 mₑ along b, 47.5 at 2° from c and 83 at 2° from the normal to the bc plane, with a harmonic mean of 26.0. Their density-of-states mass, with all bands and valleys, is 12.7 mₑ. At the edge's own wavevector, the next band of its spin lies 0.11 eV higher. Among the states within 0.1 eV of the edge, that vertical distance falls to about 0.04 eV.", "The gap of these bands, 0.64 eV, is well under HSE06's, 1.15, but HSE06 can overstate the gaps of such compounds, so either may be the nearer.", "The magnetic cell is twice as large as the crystal's primitive cell. That folds the bands, so the next band can be the same one, brought from another wavevector.", "The remaining notes are on the crystal's structure and ground state.", "The crystal's relaxation began in space group R3 with 10 atoms in the primitive cell, and didn't keep that symmetry.", "The spins lie 7.6 Å or more apart and hardly couple, so they would be paramagnetic at all but the lowest temperatures."], "on_the_method": {"known_error": "We have no test on magnets or on bands as narrow as its electrons', whose masses depend strongly on the functional and the U, and whose real carriers often hop as small polarons."}}, "run_times": {"this_property": ["r²SCAN+U+rVV10 single point with band energies, 6 runs (20 atoms, 75 k-points, spin-polarised): from 96 s (bands at 50 k-points) to 4.8 min (bands at 259 k-points) on 16 vCPUs (Intel Xeon), summing to 22 min.", "BoltzTraP2, band interpolation and Boltzmann transport (20 atoms, 8 bands, 607 irreducible k-points): 27 s on 4 vCPUs (AMD EPYC).", "Together these used 5.9 vCPU-hours."]}}